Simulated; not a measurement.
{"formula": "MgCo3In2", "space_group": "P4/mmm", "property": "orbital make-up of the electronic states", "method": {"name": "r²SCAN, with Löwdin's projections of the states", "program": "our DFT code", "known_error": "In our tests on 61 crystals, our DFT code and VASP agreed within 0.05 eV on a centre and 1 point on a share nine times in ten, but another choice of orbitals often changes a share by 10 to 60% of itself, and typically moves a centre by 0.1 eV, or by 0.3 for an early metal's d and 0.7 for a metal's p."}, "notes": ["Our DFT code projects the states on free atoms' orbitals, made orthogonal by Löwdin's method, and our own script averages over energy, so counts and shares are approximate.", "A shell's centre is the mean energy of the middle 80% of its filled states, over all its element's atoms, and its marks are the means around their 10% and 90% points. Its count includes its share of the bonds, so a formally empty shell has one too.", "Energies are from the Fermi level, and states are counted down to −12 eV, or −17 for In 5s and In 5p. A shell may have gaps between its marks, so its centre is a mean and needn't be a level. Weight in a distant band can pull a mark far out, and the centre too.", "Densities of states are of both spins, and are converged to about 5%, except beside narrow peaks and in dips. Those at the Fermi level are averaged over about 0.1 eV, so beside a steep edge they take in its tail.", "The rest of the states lies in shells that aren't named, such as most elements' outer s, or in no orbital, as between the atoms. Most metals' empty p shells aren't projected on, so their neighbours' counts and shares take in part of that weight.", "These states are calculated without spin–orbit coupling, which would split In 5p.", "The remaining notes are on the crystal's structure and ground state.", "r²SCAN puts the magnetic metals Cr, Fe and Co too low in energy beside many of their compounds, so one that has been made can seem unstable, most of all where that element is among its competing phases.", "r²SCAN can give a metal moments that are too large, or that the real one lacks, and can choose the wrong order."], "caution": "The crystal's structure or ground state is in some doubt; see the notes after the results.", "structure": {"cell": {"a": 3.154, "c": 9.191}, "sites": [["Mg", "1a", 0, 0, 0], ["Co", "1d", 0.5, 0.5, 0.5], ["Co", "2h", 0.5, 0.5, 0.1669], ["In", "2g", 0, 0, 0.3289]], "relaxed_in": "r²SCAN", "starting_structure": "a guess, made by putting other elements into a known structure and scaling its cell"}, "values": {"filled_shells": {"Co 3d": {"electrons_per_atom": 7.9, "centre_eV": -1.9, "lower_mark_eV": -3.3, "upper_mark_eV": -0.6}, "In 5s": {"electrons_per_atom": 1.1, "centre_eV": -6.49, "lower_mark_eV": -9.4, "upper_mark_eV": -2.8}, "In 5p": {"electrons_per_atom": 2.6, "centre_eV": -3.77, "lower_mark_eV": -7.7, "upper_mark_eV": -1.0}}, "states_at_the_fermi_level_per_eV_per_atom": 0.39, "mean_states_per_eV_per_atom_in_ranges_from_the_fermi_level": {"−1.5 to 0 eV": 1.27, "−0.3 to 0 eV": 0.5, "0 to 0.3 eV": 0.34, "0 to 1.5 eV": 0.5}, "shares_at_the_fermi_level_percent": {"Co 3d": 69, "In 5p": 13, "In 5s": 1, "the rest": 17}, "states_at_the_fermi_level_per_eV_per_atom_of_its_element": {"Co 3d": 0.54, "In 5s": 0.013, "In 5p": 0.15}}, "ground_state": {"method": "r²SCAN", "program": "our DFT code", "energy_above_hull_meV_per_atom": 227, "magnetic_order": "antiferromagnetic"}, "notes_on_the_results": {"notes": ["Within 1.5 eV of the Fermi level the density of states, per eV and atom and averaged over about 0.1 eV, is highest (2.32) at −1.15 eV. It stays above half of that from −1.43 to −0.58 eV. Within 1.5 eV of the Fermi level it is lowest (0.31) at +0.25 eV.", "The remaining notes are on the crystal's structure and ground state.", "In its magnetic order, a distortion strains the crystal by up to 1.7%, which is averaged out in the structure that is given."]}, "run_times": {"this_property": ["Our DFT code, r²SCAN single point with density of states (12 atoms, 396 k-points, 2,420-point k-mesh for the density of states, spin-polarised): 63 s on 16 vCPUs (AMD EPYC)."]}}